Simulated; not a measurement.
{"formula": "Mg10Ag3Ga3", "space_group": "P-62m", "property": "relaxed structure and formation energy", "method": {"name": "r²SCAN", "program": "dft", "known_error": "On alloys and other crystals with few anions or none in our tests, it missed measured formation enthalpies by 0.05 eV per atom and volumes by 1.5% on average. Its competing phases and elements may have used any of our builds. Put on one zero, their energies agreed within 0.13 meV per atom in nine of ten, but about one magnetic run in fifty ended in another state."}, "notes": ["A learned potential took the relaxation's first steps, and DFT finished it. No distortion of lower symmetry was looked for, except any that an order of spins or orbitals brings, so the crystal may be unstable against one.", "The hull is built from a list of measured and predicted phases of these elements, in the same method. Most of those were relaxed by a learned potential and then loosely by DFT, which in a few left the potential's cell as it was.", "In our tests the cohesive energies of 22 transition metals missed by 0.4 eV per atom on average, and a compound carries its elements' errors in proportion.", "The states at the Fermi level are averaged over about 0.1 eV.", "A label such as Mg1 counts that element's sites, in the structure's order.", "The formation energy is relative to hcp Mg, fcc Ag and α-Ga.", "Our list of phases has no other structure of this formula, so none was compared."], "structure": {"cell": {"a": 8.046, "c": 5.653}, "sites": [["Mg", "3f", 0.2439, 0, 0], ["Mg", "3g", 0.742, 0, 0.5], ["Mg", "4h", "1/3", "2/3", 0.253], ["Ag", "3f", 0.6019, 0, 0], ["Ga", "3g", 0.3907, 0, 0.5]], "relaxed_in": "r²SCAN", "before_relaxation": {"source": "a calculated one from the Alexandria database", "space_group": "P-62m", "cell": {"a": 8.119, "c": 5.678}, "sites": [["Mg", "3f", 0.2459, 0, 0], ["Mg", "3g", 0.7466, 0, 0.5], ["Mg", "4h", "1/3", "2/3", 0.251], ["Ag", "3f", 0.6032, 0, 0], ["Ga", "3g", 0.3942, 0, 0.5]]}}, "values": {"formation_energy_eV_per_atom": -0.148, "energy_above_hull_meV_per_atom": 22, "cohesive_energy_eV_per_atom": 2.29, "band_gap_eV": 0.0, "states_at_fermi_level_per_eV_per_atom": 0.24, "unenhanced_sommerfeld_coefficient_mJ_per_K2_per_mol_of_atoms": 0.57, "density_g_per_cm3": 4.06, "volume_Å3_per_atom": 19.81, "magnetic_order": "none", "dimensions_of_bonding": 3, "is_polar": false, "nearest_neighbours_Å": {"Mg–Ga": 2.77, "Mg–Mg": 2.79, "Mg–Ag": 2.8}, "neighbours": {"Mg1": "3 Ag (2 at 2.80 and 1 at 2.88 Å), 2 Ga at 3.06 Å and 10 Mg (2 at 3.40, 4 at 3.42 and 4 at 3.48 Å)", "Mg2": "3 Ga (2 at 2.77 and 1 at 2.83 Å), 2 Ag at 3.04 Å and 10 Mg (4 at 3.34, 4 at 3.48 and 2 at 3.60 Å)", "Mg3": "8 Mg (2 at 2.79 to 2.86 and 6 at 3.34 to 3.42 Å), 3 Ag at 2.85 Å and 3 Ga at 2.85 Å", "Ag": "9 Mg at 2.80 to 3.04 Å and 2 Ga at 3.30 Å", "Ga": "9 Mg at 2.77 to 3.06 Å and 2 Ag at 3.30 Å"}, "lowest_mixture_of_other_formulas": [{"formula": "Mg5Ga2", "space_group": "Ibam", "share_of_atoms": 0.438, "formation_energy_eV_per_atom": -0.142, "structure_is_from": "the Materials Project"}, {"formula": "MgAg", "space_group": "Pm-3m", "share_of_atoms": 0.375, "formation_energy_eV_per_atom": -0.211, "structure_is_from": "the Materials Project"}, {"formula": "Mg2Ga", "space_group": "P-62c", "share_of_atoms": 0.188, "formation_energy_eV_per_atom": -0.154, "structure_is_from": "the Materials Project"}], "energy_above_that_mixture_meV_per_atom": 22}, "notes_on_the_results": {"notes": ["The relaxed crystal is itself among the listed phases, one from Alexandria.", "No lower state came from starting with parallel or opposed spins.", "Its electrons could fill whole bands, but these overlap the next by at least 1.35 eV."]}, "run_times": {"relaxation_and_ground_state": ["The learned potential PET-MAD, first guess at the structure, which DFT may not use (16 atoms): 10 s on 4 vCPUs (AMD EPYC).", "r²SCAN single point, 8 runs (16 atoms): from 15 s (200 k-points, light settings) to 2.6 min (175 k-points, spin-polarised, light settings) on 4 vCPUs, summing to 5.9 min.", "r²SCAN single point, 4 runs: from 3 s (16 atoms, 324 k-points) to 5 s (32 atoms, 144 k-points, spin-polarised, light settings) on one H100 GPU, summing to 17 s.", "r²SCAN single point (32 atoms, 126 k-points, spin-polarised, light settings): 72 s on 16 vCPUs (AMD EPYC).", "r²SCAN relaxation (16 atoms, 175 k-points, 5 steps): 29 s on 4 vCPUs (AMD EPYC 9R45).", "r²SCAN single point with band energies (16 atoms, 175 k-points, bands at 78 k-points): 38 s on 4 vCPUs (AMD EPYC 9R45).", "Together these used 48 vCPU-minutes and 17 s of an H100."]}}